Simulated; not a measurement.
{"formula": "YCu2Sn2", "space_group": "P4/nmm", "property": "plasma frequency and Fermi velocity", "method": {"name": "r²SCAN", "program": "The DFT code and BoltzTraP2 26.3.1", "known_error": "In our tests on 28 metals, its plasma frequencies missed the measured ones by 13% in the median and were mostly too high, most of all in the magnets Fe and FeSn, at 1.7 and 2.6 times the measured."}, "notes": ["The sums over the Fermi surface are at 300 K, without spin–orbit coupling. The plasma frequency is Drude's, unscreened. All electrons are taken to have one mean free path λ, which isn't calculated. Correlations that make electrons heavier are left out.", "The remaining notes are on the crystal's structure and ground state.", "r²SCAN puts grey tin, the reference for Sn, about 0.1 eV per atom too far below white tin, the metal (against the real difference in Mehl et al., arXiv:2010.07168). So a metal's formation energy can be about 0.1 eV too high for each Sn atom, as our fit to measured intermetallics also finds, with a wide scatter. That changes its energy above the hull only where elemental Sn is a competing phase."], "caution": "Some of these results are doubtful; see the notes after them.", "structure": {"origin_choice": 2, "cell": {"a": 4.342, "c": 10.741}, "sites": [["Y", "2c", 0.25, 0.25, 0.235], ["Cu", "2a", 0.75, 0.25, 0], ["Cu", "2c", 0.25, 0.25, 0.6394], ["Sn", "2b", 0.75, 0.25, 0.5], ["Sn", "2c", 0.25, 0.25, 0.8703]], "relaxed_in": "r²SCAN", "starting_structure": "a calculated one from the Materials Project"}, "values": {"plasma_frequency_eV": 4.72, "rms_fermi_velocity_1e5_m_per_s": 7.13, "resistivity_times_mean_free_path_1e-16_ohm_m2": 16.5, "lowest_plasma_frequency_eV": 4.08, "highest_plasma_frequency_eV": 5.01, "resistivity_times_mean_free_path_along_best_axis_1e-16_ohm_m2": 15.0, "resistivity_times_mean_free_path_along_worst_axis_1e-16_ohm_m2": 20.6}, "ground_state": {"method": "r²SCAN", "program": "dft", "energy_above_hull_meV_per_atom": 48, "magnetic_order": "none"}, "notes_on_the_results": {"notes": ["The plasma frequency is 5.01 eV in the ab plane and 4.08 along c, with a root mean square of 4.72.", "The resistivity times λ is 15.0 × 10⁻¹⁶ Ω m² in the ab plane and 20.6 along c, with a harmonic mean of 16.5.", "A check of the slopes at some points suggests that the interpolation makes the plasma frequency about 4% too low.", "The remaining notes are on the crystal's structure and ground state.", "Learned potentials relaxed some other structures of this formula and put them higher, and DFT didn't calculate them, so one may still be lower."]}, "run_times": {"this_property": ["r²SCAN single point with band energies (10 atoms, 256 k-points, bands at 50 k-points): 21 s on 4 vCPUs (AMD EPYC).", "r²SCAN single point with band energies, 25 runs (10 atoms, 256 k-points): from 6 s (bands at 105 k-points) to 35 s (bands at 1,239 k-points) on 16 vCPUs (AMD EPYC), summing to 9.6 min.", "BoltzTraP2, band interpolation and Boltzmann transport, 5 runs (10 atoms, 4 bands): from 5 s (50 irreducible k-points) to 21 s (1,650 irreducible k-points) on 4 vCPUs (AMD EPYC), summing to 46 s.", "BoltzTraP2, band interpolation and Boltzmann transport, 2 runs (10 atoms, 4 bands): 1.9 min (4,464 irreducible k-points) and 15 min (12,386 irreducible k-points) on 32 vCPUs.", "Together these used 12 vCPU-hours."]}}